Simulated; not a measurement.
{"formula": "BaZn2F7", "space_group": "Cmmm", "property": "electric field gradients and quadrupole couplings", "method": {"name": "r²SCAN", "program": "dft", "known_error": "In our tests on 74 crystals, none a known magnet or with a U, 83 quadrupole couplings lay typically 10% from the measured ones, but small ones can be far off, and in four salts with nearly degenerate d orbitals Fe's Mössbauer splittings were mostly 1.6 to 3 times too large."}, "notes": ["The gradients are for atoms at rest. Vzz is the tensor's principal value of largest size. A coupling is the size of eQVzz/h, for the isotope's tabulated quadrupole moment Q (Stone, IAEA, INDC(NDS)-0833, 2021). A site's number counts its element's sites in the structure's order.", "The gradients are those of the magnetic state, whose order, uneven filling of the orbitals or slight distortion can give a site a gradient or an asymmetry that the structure's symmetry forbids. Where it makes a site's atoms differ, the largest is given. An NQR line leaves out the hyperfine field of that order, which would split it.", "The remaining notes are on the crystal's structure and ground state.", "r²SCAN can give a metal moments that are too large, or that the real one lacks, and can choose the wrong order."], "caution": "Some of these results are doubtful; see the notes after them.", "structure": {"cell": {"a": 6.426, "b": 10.471, "c": 3.901}, "sites": [["Ba", "2a", 0, 0, 0], ["Zn", "4j", 0, 0.3107, 0.5], ["F", "2c", 0.5, 0, 0.5], ["F", "4i", 0, 0.2959, 0], ["F", "8q", 0.1875, 0.1403, 0.5]], "relaxed_in": "r²SCAN", "starting_structure": "a calculated one from the Alexandria database"}, "values": {"sites": {"Ba": {"Vzz_1e21_V_per_m2": 11.6, "asymmetry": 0.82, "isotope": "137Ba", "quadrupole_coupling_size_MHz": 66.3, "highest_NQR_line_MHz": 36.6}, "Zn": {"Vzz_1e21_V_per_m2": 1.18, "asymmetry": 0.87, "Vzz_axis": "along b (towards a neighbouring F)", "isotope": "67Zn", "quadrupole_coupling_size_MHz": 3.47, "highest_NQR_line_MHz": 0.939}, "F1": {"Vzz_1e21_V_per_m2": 19.0, "asymmetry": 0.08}, "F2": {"Vzz_1e21_V_per_m2": 15.8, "asymmetry": 0.12}, "F3": {"Vzz_1e21_V_per_m2": 7.3, "asymmetry": 0.39}}}, "ground_state": {"method": "r²SCAN", "program": "dft", "energy_above_hull_meV_per_atom": 80, "magnetic_order": "ferromagnetic"}, "notes_on_the_results": {"notes": ["At Ba, F1, F2 and F3, a coarser mesh of k-points may change the gradient by up to a quarter, or by 0.04 × 10²¹ V/m² where it is small.", "Where the asymmetry is near 1, Vzz's sign and axis say little.", "The remaining notes are on the crystal's structure and ground state.", "The crystal lies 80 meV per atom above another structure of this formula, one built by analogy with a form of BaZnGaF₇, in space group P2_1/c.", "The crystal's carriers and moments are those of holes in its anions' p bands. A functional without exact exchange spreads such holes too far, and so can a hybrid on the same symmetric structure. A real crystal would probably trap them, on single anions or in bonds between two, and not be a magnetic metal."]}, "run_times": {"this_property": ["r²SCAN single point with electric field gradients, 2 runs (10 atoms, spin-polarised): 27 s (1,320 k-points) and 82 s (3,072 k-points) on 16 vCPUs (AMD EPYC)."]}}